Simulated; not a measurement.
{"formula": "MgB2C2", "space_group": "Pnnm", "property": "Seebeck coefficient against doping and temperature", "of": {"carriers": "electrons"}, "method": {"name": "Boltzmann equation at a constant relaxation time, on HSE06's bands with spin–orbit coupling, as our own script fitted them to its levels and r²SCAN's", "program": "The DFT code and BoltzTraP2 26.3.1", "known_error": "In our only tests with gaps over 1 eV in r²SCAN, on three oxides and TiCoSb, whose gaps reach 2.2 eV, it fell short of all 14 measured coefficients, typically by a third."}, "notes": ["BoltzTraP2 interpolated the bands from 583 k-points that symmetry leaves distinct, and misses further points near the edges by about 3 meV.", "Each mass is that of one parabolic band with as many electrons and the same conductivity or Seebeck coefficient.", "The values without an axis are for grains of all orientations side by side.", "While one sign of carrier conducts, the coefficient depends on how the relaxation time changes with energy, and not on its length. The second set of values has scattering in proportion to the density of states, which in doped crystals missed measurements by more, nearly always falling short, and sometimes had the wrong sign.", "Doping only moves the Fermi level in the static crystal's bands, which is crude at 10²¹ per cm³. Phonon drag and polarons are left out, and whether the crystal can be so doped or so heated isn't calculated.", "The remaining notes are on the crystal's structure and ground state.", "The gap in r²SCAN is typically 20 to 30% too narrow, by our tests."], "values": {"net_doping_per_cm3": [1e+18, 1e+19, 1e+20, 1e+21], "seebeck_coefficient_microvolt_per_K": {"300 K": [-564, -368, -184, -70], "600 K": [-676, -478, -286, -136], "900 K": [-749, -551, -356, -182]}, "seebeck_coefficient_with_scattering_by_density_of_states_microvolt_per_K": {"300 K": [-502, -306, -132, -12], "600 K": [-599, -401, -210, -55], "900 K": [-660, -462, -268, -102]}, "seebeck_coefficient_by_axis_microvolt_per_K": {"a": {"300 K": [-556, -360, -175, -53], "600 K": [-654, -456, -264, -108], "900 K": [-719, -521, -325, -154]}, "b": {"300 K": [-603, -406, -224, -94], "600 K": [-729, -531, -337, -164], "900 K": [-790, -592, -395, -206]}, "c": {"300 K": [-574, -377, -194, -88], "600 K": [-702, -505, -313, -165], "900 K": [-782, -584, -388, -210]}}, "conductivity_over_relaxation_time_1e18_per_ohm_m_s": {"300 K": [0.045, 0.45, 4.4, 42], "600 K": [0.043, 0.43, 4.3, 40], "900 K": [0.04, 0.4, 4.0, 38]}, "conductivity_over_relaxation_time_by_axis_1e18_per_ohm_m_s": {"a": {"300 K": [0.093, 0.92, 9.0, 69], "600 K": [0.08, 0.79, 7.7, 61], "900 K": [0.066, 0.66, 6.4, 54]}, "b": {"300 K": [0.012, 0.12, 1.3, 22], "600 K": [0.017, 0.17, 1.8, 22], "900 K": [0.02, 0.2, 2.0, 22]}, "c": {"300 K": [0.03, 0.3, 3.1, 34], "600 K": [0.033, 0.33, 3.3, 37], "900 K": [0.035, 0.35, 3.6, 38]}}, "fermi_level_above_the_conduction_band_bottom_eV": {"300 K": [-0.1, -0.04, 0.03, 0.19], "600 K": [-0.27, -0.15, -0.02, 0.16], "900 K": [-0.46, -0.28, -0.1, 0.12]}, "conductivity_mass_in_electron_masses": {"300 K": [0.63, 0.63, 0.63, 0.67], "600 K": [0.66, 0.66, 0.66, 0.7], "900 K": [0.7, 0.7, 0.7, 0.75]}, "seebeck_mass_in_electron_masses": {"300 K": [1.7, 1.7, 1.8, 2.4], "600 K": [2.1, 2.1, 2.1, 2.7], "900 K": [2.4, 2.4, 2.5, 2.7]}, "highest_power_factor_over_relaxation_time_1e10_W_per_m_K2_s": {"300 K": 20, "600 K": 74, "900 K": 130}, "doping_at_that_power_factor_per_cm3": {"300 K": 1e+21, "600 K": 1e+21, "900 K": 1e+21}, "seebeck_coefficient_at_that_power_factor_microvolt_per_K": {"300 K": -70, "600 K": -136, "900 K": -182}, "with_a_coefficient_of_at_least_100_microvolt_per_K": {"highest_power_factor_over_relaxation_time_1e10_W_per_m_K2_s": {"300 K": 17}, "doping_at_that_power_factor_per_cm3": {"300 K": 4e+20}, "seebeck_coefficient_at_that_power_factor_microvolt_per_K": {"300 K": -102}}, "gap_of_these_bands_eV": 2.25}, "structure": {"cell": {"a": 4.616, "b": 7.204, "c": 2.766}, "sites": [["Mg", "2a", 0, 0, 0], ["B", "4g", 0.3819, 0.23, 0], ["C", "4g", 0.2869, 0.7205, 0]], "relaxed_in": "r²SCAN", "starting_structure": "a calculated one from the Materials Project"}, "ground_state": {"method": "r²SCAN", "program": "dft", "energy_above_hull_meV_per_atom": 0, "magnetic_order": "none"}, "notes_on_the_results": {"notes": ["The bands are r²SCAN's, corrected by a fit to HSE06's own levels at 90 k-points. Near the edges the fit misses a point that is left out of it by about 12 meV, on average.", "The bands have a gap of 2.25 eV, against a gap of 1.58 eV in r²SCAN with spin–orbit coupling.", "Within 0.3 eV of their bottom, the conduction bands have minima at a point near k = (0, 0, 0.25) (2 valleys), at a point near k = (0, 0.5, 0.36) (2 valleys, 0.14 eV higher), at a point near k = (0.5, 0.33, 0.5) (2 valleys, 0.22 eV higher) and at a point near k = (0.45, 0.33, 0.5) (2 valleys, 0.22 eV higher). Here k is in the reciprocal axes of the conventional cell. Valleys with a barrier of under 15 meV between them count as one.", "The highest power factor is sought among the dopings of 10¹⁷ to 10²¹ per cm³ that give the coefficient the carriers' own sign, and leave the Fermi level within 0.5 eV of the gap. At 300, 600 and 900 K it is still rising at one of those limits. At 300 K its coefficient is under 100 μV/K in size, so the carriers' own conduction of heat would leave a poor thermoelectric."]}, "run_times": {"this_property": ["r²SCAN+SOC single point with band energies, 6 runs (10 atoms, 96 k-points): from 6 s (bands at 22 k-points) to 13 s (bands at 145 k-points) on 16 vCPUs, summing to 59 s.", "r²SCAN+SOC single point with band energies, 2 runs (10 atoms, 96 k-points): 9 s (bands at 10 k-points) and 10 s (bands at 6 k-points) on 4 vCPUs (AMD EPYC).", "Gaussian-process model of a hybrid's correction to the bands, 4 runs: 1 to 2 s each on 4 vCPUs (AMD EPYC), summing to 7 s.", "HSE06+SOC single point with band energies, 3 runs (10 atoms, 72 k-points, light settings): from 29 s (bands at 20 k-points) to 33 s (bands at 28 k-points) on 16 vCPUs (AMD EPYC), summing to 92 s.", "BoltzTraP2, band interpolation and Boltzmann transport (10 atoms, 8 bands, 583 irreducible k-points): 35 s on 4 vCPUs (AMD EPYC).", "BoltzTraP2, band interpolation and search for valleys (10 atoms, 8 bands, 583 irreducible k-points): 38 s on 4 vCPUs (AMD EPYC).", "Together these used 47 vCPU-minutes."]}}